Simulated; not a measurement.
{"formula": "Sr3In2O6", "space_group": "I4/mmm", "property": "surface energy and band edges", "of": {"face": "(1 0 1)", "termination": "InO, with O at 0.45 Å beneath it as cut"}, "method": {"name": "r²SCAN on a slab, with HSE06 for the band edges that are marked so", "program": "dft", "known_error": "In our tests on ten faces, ionisation energies were on average 0.4 eV off in HSE06 and 0.8 in r²SCAN, and up to 1.1 and 1.7 too low (MgO), and seven faces' affinities 0.3 and 0.4 eV off on average, and up to 0.9 and 1.2; the surface energy is untested."}, "notes": ["The band edges are the crystal's own, and leave out the face's states in the gap.", "The cut breaks 18.7 Sr–O (2.63 to 2.94 Å) and 4.7 In–O (2.10 Å) bonds per nm², for the two new faces together.", "The slab is bare and stoichiometric. A learned potential (PET-OMat) chose its cut and starting positions, from which r²SCAN relaxed it, with its middle held. A reconstruction may have been missed.", "The remaining notes are on the crystal's structure and ground state.", "The gap of an oxide of Zn, Cd, In or tetravalent Sn in r²SCAN is often half the real one."], "caution": "Some of these results are doubtful; see the notes after them.", "values": {"surface_energy_J_per_m2": 0.74, "ionisation_energy_eV": 4.48, "electron_affinity_eV": 3.03, "ionisation_energy_hse06_eV": 4.95, "electron_affinity_hse06_eV": 2.72, "gap_at_face_eV": 1.31, "empty_surface_states_below_conduction_bottom_eV": 0.14, "tensile_surface_stress_averaged_over_directions_N_per_m": 1.0, "outer_atoms_move_out_from_slab_middle_A": {"In": -0.23, "O": -0.01}}, "structure": {"cell": {"a": 4.12, "c": 20.378}, "sites": [["Sr", "2a", 0, 0, 0], ["Sr", "4e", 0, 0, 0.1828], ["In", "4e", 0, 0, 0.3997], ["O", "4e", 0, 0, 0.2984], ["O", "8g", 0, 0.5, 0.0806]], "relaxed_in": "r²SCAN", "starting_structure": "a calculated one from the Open Quantum Materials Database", "slab": {"atoms": 55, "thickness_A": 20.2, "surface_cell": {"a": 4.12, "b": 10.6, "gamma": 101.2}}}, "ground_state": {"method": "r²SCAN", "program": "dft", "energy_above_hull_meV_per_atom": 81, "magnetic_order": "none"}, "notes_on_the_results": {"notes": ["Relaxed in a learned potential, the crystal itself gains a little by distorting, which may have lowered this surface energy by up to 0.05 J/m².", "The surface stress isn't converged with thickness: a thinner slab gives 1.4 N/m."]}, "run_times": {"this_property": ["The learned potential PET-OMat, first guess at the structure, which DFT may not use (11 atoms): 10 s on 4 vCPUs (AMD EPYC).", "The learned potential PET-OMat, screening and relaxations of candidate slabs, 3 runs (at most 128 atoms): from 75 s (1 face) to 8.7 min (13 faces) on 16 vCPUs (AMD EPYC), summing to 13 min.", "r²SCAN relaxation in a fixed cell, 2 runs (cell with vacuum, 6 steps): 16 s (22 atoms, 16 k-points) and 27 s (33 atoms, 8 k-points) on 16 vCPUs.", "r²SCAN single point, 4 runs: from 13 s (11 atoms, 60 k-points) to 48 s (33 atoms, 10 k-points, cell with vacuum) on 4 vCPUs, summing to 97 s.", "r²SCAN relaxation in a fixed cell, 6 runs (cell with vacuum): from 20 s (33 atoms, 8 k-points, 5 steps) to 66 s (55 atoms, 12 k-points, 9 steps) on 16 vCPUs (AMD EPYC), summing to 3.6 min.", "r²SCAN single point, 9 runs: from 15 s (33 atoms, 25 k-points, cell with vacuum) to 2.5 min (55 atoms, 70 k-points, cell with vacuum) on 16 vCPUs, summing to 6.3 min.", "r²SCAN single point, 5 runs: from 11 s (11 atoms, 70 k-points) to 40 s (33 atoms, 8 k-points, cell with vacuum) on 4 vCPUs, summing to 2.0 min.", "r²SCAN single point with band energies, 4 runs (cell with vacuum): from 39 s (33 atoms, 25 k-points, bands at 39 k-points) to 2.0 min (55 atoms, 21 k-points, bands at 24 k-points) on 16 vCPUs (AMD EPYC), summing to 4.7 min.", "r²SCAN single point with band energies, 2 runs (11 atoms, bands at 1 k-point): 6 s (49 k-points) and 8 s (147 k-points) on 4 vCPUs (Intel Xeon).", "HSE06 single point with band energies (11 atoms, 147 k-points, bands at 2 k-points): 28 s on 16 vCPUs (Intel Xeon).", "HSE06 single point, 3 runs (cell with vacuum): from 20 s (22 atoms, 9 k-points) to 75 s (33 atoms, 8 k-points) on 16 vCPUs (AMD EPYC), summing to 2.2 min.", "Together these used 8.4 vCPU-hours.", "These runs were for 4 cuts of its faces together."]}}